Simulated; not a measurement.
{"series": "surface segregation, as the crystal changes (dopant: Pb; face: (111); cover: H)", "what_changes": "the crystal", "about": "These values are gathered from the members' own records, and the series may have further members that aren't given here. A pair of members is compared in the methods that have both. The methods disagree on it if two put it in opposite orders, each by more than any stated margin, and it's otherwise too close to tell if one is within that margin. Signs are counted likewise. A percentage is null where the mean size is within the margin. Agreement between methods doesn't show that they're right.", "quantities": [{"quantity": "the segregation energy from a deep layer to the lowest site in the outermost layer of the atoms that it replaces, with any cover left in place, in eV", "methods_and_checks": ["Plane-wave PAW DFT on slabs in the DFT code, with no zero-point terms. The structures were relaxed with r²SCAN+rVV10, and any other method is a single point on those. This sort of step missed our check against measurements. Against 6 measured segregation enthalpies on Si(001) and Ge(001), r²SCAN+rVV10 was off by 0.29 eV on average (53% of their mean size), and too low in 4. On the same structures the error was 0.30 eV (53%) in HSE06-D3(BJ), 0.26 eV (47%) in rev-vdW-DF2, 0.28 eV (51%) in RPBE. Of 9 differences over 0.3 eV between those cases, r²SCAN+rVV10 had the right sign in 8, and was off by 0.39 eV (72%) on average. The references are all one laboratory's, from growth that may not have reached equilibrium, and no compound was checked. RPBE has no dispersion term, so can put a state that dispersion binds, as it does a large adsorbed molecule, far too high. The methods' agreement is therefore also counted without it. "], "members": [{"member": "Ge", "r²SCAN+rVV10": 0.17, "HSE06-D3(BJ)": 0.22, "rev-vdW-DF2": 0.16, "RPBE": 0.16}, {"member": "Si", "r²SCAN+rVV10": 0.17, "HSE06-D3(BJ)": 0.22, "rev-vdW-DF2": 0.14, "RPBE": 0.13}], "agreement": {"margin": 0.03, "all methods but RPBE": {"on_each_member's_sign": {"agree": 2, "disagree": 0}, "on_each_pair's_order": {"agree": 0, "disagree": 0, "too_close_to_tell": 1}}, "all methods": {"on_each_member's_sign": {"agree": 2, "disagree": 0}, "on_each_pair's_order": {"agree": 0, "disagree": 0, "too_close_to_tell": 1}}, "HSE06-D3(BJ) against r²SCAN+rVV10": {"on_each_member's_sign": {"agree": 2, "disagree": 0}, "on_each_pair's_order": {"agree": 0, "disagree": 0, "too_close_to_tell": 1}, "mean_difference": 0.05, "mean_absolute_difference_as_percent_of_the_mean_size": 29.4, "mean_absolute_difference_in_changes_between_members_as_percent_of_their_mean_size": null}, "rev-vdW-DF2 against r²SCAN+rVV10": {"on_each_member's_sign": {"agree": 2, "disagree": 0}, "on_each_pair's_order": {"agree": 0, "disagree": 0, "too_close_to_tell": 1}, "mean_difference": -0.02, "mean_absolute_difference_as_percent_of_the_mean_size": 11.8, "mean_absolute_difference_in_changes_between_members_as_percent_of_their_mean_size": null}, "RPBE against r²SCAN+rVV10": {"on_each_member's_sign": {"agree": 2, "disagree": 0}, "on_each_pair's_order": {"agree": 0, "disagree": 0, "too_close_to_tell": 1}, "mean_difference": -0.025, "mean_absolute_difference_as_percent_of_the_mean_size": 14.7, "mean_absolute_difference_in_changes_between_members_as_percent_of_their_mean_size": null}}}, {"quantity": "the segregation energy from a deep layer to the lowest site in the second outermost layer of the atoms that it replaces, with any cover left in place, in eV", "methods_and_checks": ["Plane-wave PAW DFT on slabs in the DFT code, with no zero-point terms. The structures were relaxed with r²SCAN+rVV10, and any other method is a single point on those. This sort of step missed our check against measurements. Against 6 measured segregation enthalpies on Si(001) and Ge(001), r²SCAN+rVV10 was off by 0.29 eV on average (53% of their mean size), and too low in 4. On the same structures the error was 0.30 eV (53%) in HSE06-D3(BJ), 0.26 eV (47%) in rev-vdW-DF2, 0.28 eV (51%) in RPBE. Of 9 differences over 0.3 eV between those cases, r²SCAN+rVV10 had the right sign in 8, and was off by 0.39 eV (72%) on average. The references are all one laboratory's, from growth that may not have reached equilibrium, and no compound was checked. RPBE has no dispersion term, so can put a state that dispersion binds, as it does a large adsorbed molecule, far too high. The methods' agreement is therefore also counted without it. "], "members": [{"member": "Ge", "r²SCAN+rVV10": -0.04, "HSE06-D3(BJ)": 0.02, "rev-vdW-DF2": -0.03, "RPBE": -0.03}, {"member": "Si", "r²SCAN+rVV10": -0.07, "HSE06-D3(BJ)": 0.0, "rev-vdW-DF2": -0.08, "RPBE": -0.07}], "agreement": {"margin": 0.03, "all methods but RPBE": {"on_each_member's_sign": {"agree": 0, "disagree": 0, "too_close_to_tell": 2}, "on_each_pair's_order": {"agree": 0, "disagree": 0, "too_close_to_tell": 1}}, "all methods": {"on_each_member's_sign": {"agree": 0, "disagree": 0, "too_close_to_tell": 2}, "on_each_pair's_order": {"agree": 0, "disagree": 0, "too_close_to_tell": 1}}, "HSE06-D3(BJ) against r²SCAN+rVV10": {"on_each_member's_sign": {"agree": 0, "disagree": 0, "too_close_to_tell": 2}, "on_each_pair's_order": {"agree": 0, "disagree": 0, "too_close_to_tell": 1}, "mean_difference": 0.065, "mean_absolute_difference_as_percent_of_the_mean_size": 118.2, "mean_absolute_difference_in_changes_between_members_as_percent_of_their_mean_size": 33.3}, "rev-vdW-DF2 against r²SCAN+rVV10": {"on_each_member's_sign": {"agree": 1, "disagree": 0, "too_close_to_tell": 1}, "on_each_pair's_order": {"agree": 0, "disagree": 0, "too_close_to_tell": 1}, "mean_difference": 0.0, "mean_absolute_difference_as_percent_of_the_mean_size": 18.2, "mean_absolute_difference_in_changes_between_members_as_percent_of_their_mean_size": 66.7}, "RPBE against r²SCAN+rVV10": {"on_each_member's_sign": {"agree": 1, "disagree": 0, "too_close_to_tell": 1}, "on_each_pair's_order": {"agree": 0, "disagree": 0, "too_close_to_tell": 1}, "mean_difference": 0.005, "mean_absolute_difference_as_percent_of_the_mean_size": 9.1, "mean_absolute_difference_in_changes_between_members_as_percent_of_their_mean_size": 33.3}}}]}